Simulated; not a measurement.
{"formula": "Zr2CoH5", "space_group": "P4/ncc", "property": "surface energy and work function", "of": {"face": "(0 0 1)", "terminations": ["4 Zr, with 4 H at 1.03 Å and Co at 1.35 Å beneath it as cut", "4 H, with Co at 0.32 Å beneath it as cut"]}, "method": {"name": "r²SCAN on a slab", "program": "dft", "known_error": "In our r²SCAN tests on four faces of Fe and Ni, work functions were 0.25 to 1.0 eV too low, and Fe's mean surface energy matched measurement; other magnets' are untested."}, "notes": ["The slab was started in the crystal's magnetic order, and no other was tried at the face.", "The surface stress is rough: in our test on one face of a metal, it went from 0.8 to 1.9 N/m with the mesh and the thickness.", "The moments are sizes, for each element's outermost atoms, however deep those lie. Each is within a sphere whose radius is about 0.4 of its atom's shortest bond, so a change in that bond at the face changes the value by that alone.", "The slab's two sides differ, so its energy and stress are their means, and any pair of numbers is in the order of the terminations.", "The slab is bare and stoichiometric. A learned potential (PET-OMat) chose its cut and starting positions, from which r²SCAN relaxed it, with its middle held. A reconstruction may have been missed, and no other thickness was tried.", "The remaining notes are on the crystal's structure and ground state.", "r²SCAN can give a metal moments that are too large, or that the real one lacks, and can choose the wrong order."], "caution": "Some of these results are doubtful; see the notes after them.", "structure": {"origin_choice": 2, "cell": {"a": 6.859, "c": 5.701}, "sites": [["Zr", "8f", 0.0885, 0.9115, 0.25], ["Co", "4c", 0.25, 0.25, 0.014], ["H", "4b", 0.75, 0.25, 0], ["H", "16g", 0.0347, 0.1641, 0.0699]], "relaxed_in": "r²SCAN", "starting_structure": "a measured one, of the deuterated compound, from the Crystallography Open Database", "slab": {"atoms": 64, "thickness_A": 11.4, "surface_cell": {"a": 6.86, "b": 6.86, "gamma": 90.0}}}, "values": {"mean_surface_energy_J_per_m2": 2.0, "work_function_eV": [3.58, 4.46], "mean_tensile_surface_stress_averaged_over_directions_N_per_m": 1.0, "outer_atoms_move_out_from_slab_middle_A": [{"Zr": -0.14}, {"H": -0.43}], "moment_within_spheres_of_topmost_atoms_μB": [{"Co": 0.97}, {"Co": 0.73}], "their_moment_within_spheres_in_the_crystal_μB": [{"Co": 1.06}, {"Co": 1.06}]}, "ground_state": {"method": "r²SCAN", "program": "dft", "energy_above_hull_meV_per_atom": 43, "magnetic_order": "ferromagnetic"}, "notes_on_the_results": {"notes": ["Relaxing moves H atoms by up to 1.2 Å, so the values are of a face that has rearranged, and may no longer end as it was cut.", "The final run leaves forces of up to 0.42 eV/Å, so the slab isn't fully relaxed.", "The final run lies 0.02 J/m² above the end of the relaxation, so it may be in another state of its spins or orbitals, in which the atoms weren't relaxed.", "The cut breaks 34.0 Zr–H (2.05 to 2.16 Å), 25.5 Zr–Zr (3.33 to 3.61 Å) and 17.0 Zr–Co (2.90 to 2.98 Å) bonds per nm², for the two new faces together.", "Another cut of this face gives 1.46 J/m²."]}, "run_times": {"this_property": ["The learned potential PET-OMat, first guess at the structure, which DFT may not use (32 atoms): 8 s on 4 vCPUs (Intel Xeon).", "The learned potential PET-OMat, screening and relaxations of candidate slabs, 4 runs: from 78 s (at most 96 atoms, 1 face) to 9.8 min (at most 200 atoms, 9 faces) on 16 vCPUs, summing to 16 min.", "r²SCAN relaxation in a fixed cell, 5 runs (spin-polarised, cell with vacuum): from 63 s (64 atoms, 36 k-points, 5 steps) to 9.5 min (128 atoms, 20 k-points, 15 steps) on 16 vCPUs, summing to 19 min.", "r²SCAN single point, 8 runs (spin-polarised): from 74 s (32 atoms, 768 k-points) to 6.0 min (64 atoms, 64 k-points, cell with vacuum) on 16 vCPUs, summing to 27 min.", "Together these used 16 vCPU-hours.", "These runs were for 5 cuts of its faces together."]}}